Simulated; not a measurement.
{"material": "amorphous SiO₂/largely crystalline HfO₂ with an oxide layer of 75% Sc and 25% Ba", "family": "dipole layers between amorphous silica and largely crystalline hafnia", "design": {"dopant": "Ba", "codopant": "Sc", "share": 75}, "added_cations_1e14_per_cm2": {"Ba": 1.81, "Sc": 5.44}, "method": "Learned potentials made this structure. NEP89 quenched the two films, and PET-MAD relaxed them, and then, with every mass set to 25 u, melted the middle of the stack at 5000 K, held it at 3200 K for 4.5 ps, cooled it to 1400 K in 9 ps and then to 100 K, and relaxed it. r²SCAN at 500 eV (PAW, Γ point, dipole correction) then relaxed it for up to 12 steps, towards 0.12 eV/Å. Atoms tagged 0 stayed where the potentials put them, and those tagged 2 moved as one body. The undoped stacks' and crystalline oxides' values were calculated beforehand in the DFT code, with the same PAW files. A threshold shift is the vacuum step of a blank, which is the same stack with a layer of HfO₂, less this stack's.", "check_against_measurements": "This method missed its check: for six elements, differences between mean shifts were 0.32 V off, where 0.25 was allowed and predicting no change gives 0.44. That supports a large change's direction, and not its size. The other quantities are unchecked. No measured shift was compared for Ba. Measured with Sc alone, in other stacks: −0.05 V for a whole film of its oxide, with fixed charge taken out (Adachi et al., ECS Transactions 11(4), 157, 2007).", "limits": "There is no silicon channel, gate metal or fixed charge, and the layer was put at the interface by hand. The potentials have no explicit long-range electrostatics. PET-MAD's energies favour large dipoles more than r²SCAN's do, so it probably exaggerates differences between layers. The slab's free faces can set its gap. The melt's height is fixed by an assumed volume for each oxide, which the added thickness mostly repeats.", "note": "This is one small glass. Its step scatters from glass to glass by 0.6 to 1.2 V, depending on the layer, so only the mean of many is a prediction. A state's shares are as the DFT code divides it among the atoms, and another division would give other shares.", "zero_of_the_shifts": "The blank only adds HfO₂ to HfO₂, which should shift nothing, yet its vacuum step lies 0.26 ± 0.05 V from that of the stack with no layer, for an unknown cause. So the zero of these shifts is unsure by about that much, and those from the blank were mostly more negative than the measured ones.", "threshold_shift_of_all_cells_V": {"mean": -0.555, "standard_error": 0.081, "cells": 128, "mean_from_the_stack_with_no_layer": -0.291}, "r2SCAN": {"vacuum_step_hafnia_less_silica_eV": 0.689, "slab_gap_eV": 3.779, "highest_filled_state_shares": {"O": 0.95, "Si": 0.0, "Hf": 0.05, "Sc": 0.0, "Ba": 0.0}, "lowest_empty_state_shares": {"O": 0.69, "Si": 0.28, "Hf": 0.0, "Sc": 0.02, "Ba": 0.01}, "threshold_shift_V": -2.379, "largest_force_left_eV_per_angstrom": 0.101, "dopants": {"Ba": {"effective_coordination_number": 5.65, "oxygen_bond_angstrom": 2.686, "share_of_its_oxygens_on_Si": 0.73, "share_of_its_oxygens_on_Hf": 0.27}, "Sc": {"effective_coordination_number": 4.63, "oxygen_bond_angstrom": 2.048, "share_of_its_oxygens_on_Si": 0.39, "share_of_its_oxygens_on_Hf": 0.65}}, "Si_O_Si_bridges": 43, "oxygens_on_one_Si": 11, "O_O_bonds": 0}, "structure_from_the_learned_potentials": {"cell_angstrom": [10.5, 10.5, 29.0], "elements": "O O O O O O O O O Si O O Si Si O Si Si Si O O O O O O O Si O O O O O Si O O O O O O O O O O Si Si Si O Si O O O Si O O O Si Si O O Si Si Si O Si O Si Si O O Si O Si Si O Hf O O O O O O O Hf Hf O O O Hf Hf O Hf O O O Hf Hf O Hf O O O Hf O O O O O O Hf O O O O Hf O O Hf O Hf Hf O O O O Hf O Hf O O O O O Hf O Hf Hf O Hf Hf O Hf O Hf O O Sc Sc O Sc O O O O Ba O Sc Ba O O O O Sc O Sc", "tags": "1001000100101011101011011101100011011110001100100000001011101111101100002221211212211121211222111111121212112122211111221221121112222212212221221111111111111111111", "positions_angstrom": [[1.684, 1.534, 10.577], [7.977, 2.748, 7.005], [0.426, 9.484, 7.587], [0.875, 10.188, 12.198], [2.584, 2.646, 5.877], [4.185, 0.449, 6.338], [9.515, 9.741, 5.4], [1.668, 5.614, 10.096], [2.039, 4.202, 7.903], [7.746, 1.691, 8.2], [0.21, 2.241, 12.726], [6.371, 1.012, 7.743], [2.479, 0.543, 9.525], [0.568, 9.525, 5.96], [5.452, 9.252, 15.984], [5.314, 5.146, 9.786], [1.938, 5.85, 11.911], [9.56, 9.828, 8.375], [6.647, 10.344, 10.288], [1.297, 8.131, 5.463], [8.76, 6.049, 10.264], [4.058, 0.51, 9.815], [8.597, 4.931, 5.763], [0.168, 7.784, 11.336], [7.674, 2.168, 9.765], [3.038, 3.284, 13.303], [0.085, 3.268, 6.375], [8.535, 6.877, 12.844], [5.776, 6.442, 10.62], [8.351, 9.051, 7.619], [9.152, 0.88, 8.205], [5.559, 10.349, 6.996], [4.619, 3.516, 13.324], [0.129, 5.43, 12.065], [2.138, 6.81, 7.639], [1.836, 9.568, 9.881], [9.742, 9.642, 9.96], [6.954, 4.218, 12.463], [2.283, 4.237, 12.206], [9.245, 4.48, 8.347], [2.243, 1.184, 8.029], [7.773, 6.522, 7.714], [9.544, 6.603, 11.637], [4.81, 7.31, 11.637], [9.147, 3.828, 6.839], [1.614, 5.299, 5.58], [5.642, 3.385, 12.079], [8.038, 7.598, 5.378], [1.598, 0.23, 5.627], [6.657, 4.666, 8.974], [1.607, 3.85, 6.385], [4.051, 5.562, 8.897], [10.165, 6.702, 6.743], [6.602, 9.758, 5.856], [7.182, 1.19, 11.057], [1.216, 6.734, 6.304], [2.398, 3.794, 14.686], [3.777, 10.013, 17.598], [5.179, 9.818, 9.811], [2.69, 1.112, 6.46], [4.033, 10.026, 15.983], [3.307, 6.712, 11.627], [0.554, 9.281, 10.868], [4.702, 8.751, 10.902], [1.361, 1.258, 12.217], [8.066, 5.465, 8.895], [4.867, 3.952, 10.759], [8.311, 1.103, 12.16], [8.619, 6.443, 6.341], [5.19, 9.317, 8.228], [2.451, 5.576, 8.651], [8.099, 9.102, 6.007], [5.587, 3.854, 21.805], [4.118, 7.354, 23.192], [2.822, 2.107, 23.568], [1.936, 7.272, 17.81], [5.264, 9.104, 23.618], [9.933, 6.959, 18.885], [9.365, 3.836, 14.605], [8.117, 3.855, 21.615], [6.865, 5.608, 15.58], [6.704, 5.604, 22.096], [1.453, 2.107, 22.093], [7.165, 7.792, 17.71], [1.735, 6.445, 13.568], [9.505, 0.264, 14.918], [1.454, 9.106, 22.09], [0.387, 8.717, 18.278], [0.015, 2.104, 23.619], [2.732, 0.306, 19.273], [6.75, 3.703, 17.733], [2.823, 9.109, 23.565], [2.821, 5.61, 23.566], [4.117, 0.354, 23.195], [7.986, 3.726, 19.397], [3.74, 6.303, 15.92], [2.887, 3.735, 19.483], [2.738, 1.704, 12.948], [2.715, 9.312, 15.296], [0.227, 8.485, 16.246], [5.568, 9.072, 18.254], [2.867, 7.356, 21.608], [1.635, 8.951, 19.919], [5.262, 5.603, 23.618], [9.229, 4.53, 17.895], [8.072, 5.607, 23.572], [7.345, 2.3, 15.495], [5.895, 2.072, 16.784], [0.337, 3.856, 21.806], [6.834, 9.107, 19.973], [0.338, 7.356, 21.805], [0.016, 9.106, 23.618], [9.368, 7.355, 23.198], [6.626, 0.471, 17.914], [9.155, 2.083, 19.156], [5.151, 5.512, 17.062], [1.365, 1.716, 15.667], [2.791, 2.694, 16.482], [4.116, 3.853, 23.196], [8.118, 0.356, 21.613], [4.705, 7.243, 18.227], [8.074, 2.108, 23.573], [8.119, 7.354, 21.614], [2.056, 7.208, 15.559], [1.806, 5.562, 19.905], [6.705, 2.106, 22.098], [4.334, 4.898, 18.842], [1.818, 2.018, 20.046], [4.626, 3.668, 16.323], [2.867, 0.356, 21.609], [5.589, 0.356, 21.806], [9.37, 0.354, 23.196], [0.339, 0.356, 21.802], [1.452, 5.607, 22.092], [3.134, 7.35, 19.479], [5.264, 2.105, 23.622], [6.705, 9.105, 22.095], [8.014, 0.56, 19.482], [5.591, 7.355, 21.805], [9.367, 3.855, 23.199], [8.073, 9.108, 23.571], [8.084, 7.454, 19.424], [2.865, 3.856, 21.611], [0.014, 5.606, 23.62], [6.895, 5.876, 13.543], [8.954, 1.853, 13.966], [3.683, 2.037, 18.333], [8.176, 4.15, 16.196], [1.23, 0.03, 17.871], [9.171, 9.442, 18.982], [0.664, 5.75, 15.927], [4.256, 1.143, 15.705], [7.973, 8.73, 15.408], [4.121, 9.182, 19.781], [0.53, 5.47, 17.992], [10.375, 3.403, 10.425], [5.528, 7.217, 13.064], [6.771, 2.164, 20.047], [7.255, 5.646, 19.914], [5.874, 1.83, 11.755], [0.597, 4.71, 14.23], [1.803, 3.888, 17.769], [0.793, 10.421, 15.757]]}, "structure_after_r2SCAN": {"cell_angstrom": [10.5, 10.5, 29.0], "elements": "O O O O O O O O O Si O O Si Si O Si Si Si O O O O O O O Si O O O O O Si O O O O O O O O O O Si Si Si O Si O O O Si O O O Si Si O O Si Si Si O Si O Si Si O O Si O Si Si O Hf O O O O O O O Hf Hf O O O Hf Hf O Hf O O O Hf Hf O Hf O O O Hf O O O O O O Hf O O O O Hf O O Hf O Hf Hf O O O O Hf O Hf O O O O O Hf O Hf Hf O Hf Hf O Hf O Hf O O Sc Sc O Sc O O O O Ba O Sc Ba O O O O Sc O Sc", "tags": "1001000100101011101011011101100011011110001100100000001011101111101100002221211212211121211222111111121212112122211111221221121112222212212221221111111111111111111", "positions_angstrom": [[1.588, 1.425, 10.521], [7.977, 2.748, 7.005], [0.426, 9.484, 7.587], [0.992, 10.085, 12.19], [2.584, 2.646, 5.877], [4.185, 0.449, 6.338], [9.515, 9.741, 5.4], [1.61, 5.64, 10.032], [2.039, 4.202, 7.903], [7.746, 1.691, 8.2], [0.372, 2.146, 12.752], [6.371, 1.012, 7.743], [2.457, 0.483, 9.507], [0.568, 9.525, 5.96], [5.588, 8.716, 15.62], [5.29, 5.039, 9.767], [1.905, 5.734, 11.75], [9.56, 9.828, 8.375], [6.656, 10.256, 10.241], [1.297, 8.131, 5.463], [8.708, 6.112, 10.226], [4.037, 0.457, 9.828], [8.597, 4.931, 5.763], [0.142, 7.725, 11.35], [7.6, 2.14, 9.752], [3.15, 3.227, 13.053], [0.085, 3.268, 6.375], [8.501, 6.75, 12.808], [5.72, 6.242, 10.747], [8.351, 9.051, 7.619], [9.152, 0.88, 8.205], [5.559, 10.349, 6.996], [4.71, 3.635, 13.104], [0.048, 5.269, 11.908], [2.138, 6.81, 7.639], [1.861, 9.474, 9.836], [9.785, 9.614, 9.95], [7.066, 4.088, 12.134], [2.314, 4.132, 11.98], [9.245, 4.48, 8.347], [2.243, 1.184, 8.029], [7.773, 6.522, 7.714], [9.53, 6.52, 11.608], [4.744, 7.235, 11.636], [9.147, 3.828, 6.839], [1.614, 5.299, 5.58], [5.723, 3.254, 11.897], [8.038, 7.598, 5.378], [1.598, 0.23, 5.627], [6.657, 4.666, 8.974], [1.607, 3.85, 6.385], [4.051, 5.562, 8.897], [10.165, 6.702, 6.743], [6.602, 9.758, 5.856], [7.213, 1.074, 11.01], [1.216, 6.734, 6.304], [2.425, 3.489, 14.455], [3.942, 9.557, 17.229], [5.159, 9.769, 9.809], [2.69, 1.112, 6.46], [4.199, 9.522, 15.61], [3.247, 6.673, 11.537], [0.595, 9.204, 10.858], [4.726, 8.649, 10.849], [1.506, 1.158, 12.213], [8.066, 5.465, 8.895], [4.908, 3.685, 10.542], [8.484, 0.997, 11.942], [8.619, 6.443, 6.341], [5.19, 9.317, 8.228], [2.451, 5.576, 8.651], [8.099, 9.102, 6.007], [5.692, 3.256, 21.371], [4.222, 6.756, 22.759], [2.926, 1.509, 23.134], [2.066, 6.729, 17.456], [5.369, 8.506, 23.184], [10.056, 6.437, 18.466], [9.344, 3.513, 14.347], [8.222, 3.257, 21.181], [6.818, 5.201, 15.236], [6.808, 5.006, 21.662], [1.558, 1.509, 21.659], [7.293, 7.214, 17.316], [1.674, 6.201, 13.362], [9.598, -0.085, 14.75], [1.559, 8.508, 21.656], [0.519, 8.184, 17.91], [0.12, 1.506, 23.185], [2.87, -0.311, 18.902], [6.729, 3.284, 17.414], [2.927, 8.51, 23.131], [2.926, 5.012, 23.132], [4.222, -0.244, 22.761], [8.057, 3.165, 19.026], [3.8, 5.767, 15.467], [2.943, 3.141, 19.057], [3.004, 1.66, 12.595], [2.872, 8.803, 14.96], [0.375, 8.004, 15.862], [5.698, 8.528, 17.857], [2.972, 6.758, 21.174], [1.736, 8.446, 19.516], [5.367, 5.005, 23.184], [9.267, 4.005, 17.543], [8.176, 5.009, 23.138], [7.41, 1.883, 15.245], [5.946, 1.571, 16.575], [0.442, 3.258, 21.372], [6.968, 8.532, 19.551], [0.443, 6.758, 21.371], [0.12, 8.508, 23.184], [9.473, 6.757, 22.764], [6.783, -0.099, 17.487], [9.252, 1.544, 18.746], [5.177, 5.027, 16.637], [1.769, 1.053, 14.918], [2.913, 2.142, 16.036], [4.221, 3.255, 22.762], [8.222, -0.243, 21.18], [4.806, 6.755, 17.674], [8.178, 1.509, 23.139], [8.224, 6.756, 21.18], [2.136, 6.778, 15.291], [1.812, 4.931, 19.484], [6.809, 1.508, 21.664], [4.234, 4.607, 18.519], [1.943, 1.416, 19.601], [4.67, 3.15, 15.938], [2.972, -0.242, 21.175], [5.694, -0.242, 21.372], [9.475, -0.244, 22.763], [0.443, -0.243, 21.368], [1.557, 5.009, 21.658], [3.332, 6.618, 19.042], [5.369, 1.506, 23.189], [6.81, 8.507, 21.661], [8.151, -0.003, 19.06], [5.696, 6.756, 21.371], [9.472, 3.257, 22.766], [8.178, 8.51, 23.137], [8.202, 6.873, 19.014], [2.969, 3.258, 21.177], [0.119, 5.008, 23.186], [6.78, 5.708, 13.298], [9.009, 1.521, 13.884], [3.904, 1.574, 17.936], [8.135, 3.767, 15.897], [1.38, -0.47, 17.45], [9.279, 8.906, 18.497], [0.707, 5.299, 15.643], [4.466, 0.633, 15.332], [8.125, 8.353, 15.157], [4.245, 8.521, 19.361], [0.601, 4.885, 17.64], [10.08, 3.123, 10.537], [5.463, 7.174, 13.054], [6.842, 1.58, 19.589], [7.331, 5.084, 19.51], [5.951, 1.667, 11.819], [0.587, 4.33, 13.951], [1.842, 3.242, 17.346], [0.921, 9.94, 15.426]]}, "run_times": ["melt and quench of 2 cells with the learned potential PET-MAD, 64 runs (163 atoms): 2,089 to 5,390 s each on 4 vCPUs (AMD EPYC, Intel Xeon).", "r²SCAN relaxation, 128 runs (163 atoms): 116 to 1,160 s each on 16 vCPUs (AMD EPYC, Intel Xeon).", "HSE06 single point, 4 runs (163 atoms): 442 to 1,558 s each on 16 vCPUs (AMD EPYC, Intel Xeon)."]}